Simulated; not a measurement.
{"formula": "K2U2VSe6", "space_group": "C2/m", "property": "effective masses", "method": {"name": "r²SCAN+rVV10 without spin–orbit coupling or phonons, as the bare bands' conductivity masses, averaged over each edge's carriers at 300 K", "program": "The DFT code and BoltzTraP2 26.3.1", "known_error": "We have no test on magnets or on f bands, whose masses depend strongly on the functional."}, "notes": ["A carrier's mass is the harmonic mean over directions.", "The distance to the next band is the least at one k-point, among the states within 0.1 eV of the edge.", "A density-of-states mass is that of one band with both spins which would hold as many carriers.", "The moments are held in their order, which a real crystal may have lost at 300 K. Another order, even of nearly the same energy, can halve or double a heavy mass.", "In reality an actinide's 5f bands are much changed by spin–orbit coupling and by correlation, which are left out, so the figures for any edge that is made of them are only a rough guide.", "Coordinates of k are in the reciprocal axes of the conventional cell.", "The remaining notes are on the crystal's structure and ground state.", "A partly filled 5f shell has several states in r²SCAN, and a calculation can end in one that is up to 0.1 eV per atom above the lowest, with another gap and another ranking of the magnetic orders.", "The ground state's moments on uranium are the spins alone, without the orbital moments that spin–orbit coupling brings. The real moments on uranium, and their order, may be quite different, or they may vanish.", "r²SCAN puts the filled 5f levels of uranium too high and the empty ones too low, so the real gap may be much wider than r²SCAN's.", "With spin–orbit coupling a gap in r²SCAN+rVV10 is usually too narrow, so it needn't be nearer the real one than the gap without.", "r²SCAN+rVV10 can choose the wrong magnetic order, or give one to a crystal that really has none."], "caution": "Some of these results are doubtful; see the notes after them.", "structure": {"cell": {"a": 6.984, "b": 12.019, "c": 8.077, "beta": 107.05}, "sites": [["K", "4g", 0, 0.1699, 0], ["U", "4h", 0, 0.3324, 0.5], ["V", "2c", 0, 0, 0.5], ["Se", "4i", 0.2493, 0, 0.2997], ["Se", "8j", 0.2297, 0.1581, 0.701]], "relaxed_in": "r²SCAN+rVV10", "starting_structure": "a calculated one from the Alexandria database"}, "values": {"electron_mass_mₑ": 2.2, "electron_masses_by_direction_mₑ": {"along b": 1.2, "along a": 2.0, "normal to the ab plane": 40}, "electron_density_of_states_mass_mₑ": 2.0, "effective_density_of_conduction_states_at_300_K_per_cm3": 7e+19, "conduction_bottom_at": "zone-boundary point k = (0, 1, 0)", "distance_to_the_next_conduction_band_of_its_spin_eV": 0.11, "distance_to_the_conduction_bottom_of_the_other_spin_eV": 1.11, "hole_mass_mₑ": 2.0, "hole_masses_by_direction_mₑ": {"along a": 1.0, "along b": 1.9, "normal to the ab plane": 45}, "hole_density_of_states_mass_mₑ": 3.4, "effective_density_of_valence_states_at_300_K_per_cm3": 1.6e+20, "valence_top_at": "near k = (0.33, 1, −0.17)", "distance_to_the_next_valence_band_of_its_spin_eV": 0.16, "distance_to_the_valence_top_of_the_other_spin_eV": 1.51}, "ground_state": {"method": "r²SCAN+rVV10", "program": "dft", "energy_above_hull_meV_per_atom": 36, "magnetic_order": "ferromagnetic", "kind_of_order_is_decided_in_this_method": false}, "notes_on_the_results": {"notes": ["Spin–orbit coupling, which is left out, takes much of r²SCAN+rVV10's gap, so the real masses may be far from these, and even several times lighter.", "HSE06 puts the conduction bottom at zone-boundary point k = (0, 0, 0.5), so the electrons' masses may differ from these.", "HSE06 puts the valence top at zone-boundary point k = (0, 1, 0), so the holes' masses may differ from these.", "The gap of these bands, 0.11 eV, is well under HSE06's, 1.71, so their edges may be other states than the real ones, or have other shapes.", "The real crystal may be a metal, without these band edges.", "The remaining notes are on the crystal's structure and ground state.", "The magnetic order is undecided, since the lowest states are too close to rank with confidence."]}, "run_times": {"this_property": ["r²SCAN+rVV10 single point with band energies, 6 runs (11 atoms, 168 k-points, spin-polarised): from 23 s (bands at 1 k-point) to 2.2 min (bands at 320 k-points) on 16 vCPUs, summing to 7.2 min.", "BoltzTraP2, band interpolation and Boltzmann transport (11 atoms, 4 bands, 578 irreducible k-points): 6 s on 4 vCPUs (AMD EPYC).", "Together these used 1.9 vCPU-hours."]}}